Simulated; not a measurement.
{"formula": "CuCo2(AsO4)2", "space_group": "P-1", "property": "effective masses", "method": {"name": "r²SCAN+U without spin–orbit coupling or phonons, as the bare bands' conductivity masses, averaged over each edge's carriers at 300 K", "program": "The DFT code and BoltzTraP2 26.3.1"}, "notes": ["A carrier's mass is the harmonic mean over directions.", "The distance to the next band is the least at one k-point, among the states within 0.1 eV of the edge.", "The moments are held in their order, which a real crystal may have lost at 300 K. Another order, even of nearly the same energy, can halve or double a heavy mass.", "Values are capped at 50 mₑ. A heavier mass is only rough, and the interpolation's noise can make it far too light.", "These masses can depend strongly on the U, and with the same U two codes differed by a quarter in one of our tests. Real carriers in such a crystal may hop as small polarons, which are left out.", "The remaining notes are on the crystal's structure and ground state.", "r²SCAN+U can choose the wrong magnetic order, or give one to a crystal that really has none."], "caution": "Some of these results are doubtful; see the notes after them.", "values": {"electron_mass_mₑ": 6.7, "electron_masses_by_direction_mₑ": {"at 9° from [110]": 2.8, "at 12° from [1−10]": 11, "normal to the ab plane": "over 50"}, "electron_density_of_states_mass_mₑ": 8.8, "effective_density_of_conduction_states_at_300_K_per_cm3": 6.6e+20, "distance_to_the_next_conduction_band_of_its_spin_eV": 2.1, "hole_mass_mₑ": 4.4, "hole_masses_by_direction_mₑ": {"at 9° from a": 2.2, "at 21° from the normal to the ac plane": 4.6, "normal to the ab plane": "over 50"}, "hole_density_of_states_mass_mₑ": 4.9, "effective_density_of_valence_states_at_300_K_per_cm3": 2.8e+20, "distance_to_the_next_valence_band_of_its_spin_eV": 0.14}, "structure": {"cell": {"a": 5.038, "b": 5.325, "c": 6.673, "alpha": 70.48, "beta": 86.47, "gamma": 68.42}, "sites": [["Cu", "1a", 0, 0, 0], ["Co", "2i", 0.2774, 0.2358, 0.3226], ["As", "2i", 0.3655, 0.3575, 0.7837], ["O", "2i", 0.1402, 0.6907, 0.6595], ["O", "2i", 0.2336, 0.2054, 0.0147], ["O", "2i", 0.3108, 0.6323, 0.1629], ["O", "2i", 0.405, 0.1521, 0.6281]], "relaxed_in": "r²SCAN+U (U = 2.3 eV on Co)", "starting_structure": "a calculated one from the Open Quantum Materials Database"}, "ground_state": {"method": "r²SCAN+U", "program": "dft", "energy_above_hull_meV_per_atom": 0, "magnetic_order": "antiferromagnetic"}, "notes_on_the_results": {"notes": ["Electrons: 2.80 mₑ at 9° from [110], 11.1 at 12° from [1−10] and 25000 normal to the ab plane, with a harmonic mean of 6.71. Their density-of-states mass, with all bands and valleys, is 8.83 mₑ. At the edge's own wavevector, the next band of its spin lies 2.21 eV higher. Among the states within 0.1 eV of the edge, that vertical distance falls to about 2.10 eV.", "Holes: 2.19 mₑ at 9° from a, 4.58 at 21° from the normal to the ac plane and 87 normal to the ab plane, with a harmonic mean of 4.37. Their density-of-states mass, with all bands and valleys, is 4.95 mₑ. At the edge's own wavevector, the next band of its spin lies 0.33 eV lower. Among the states within 0.1 eV of the edge, that vertical distance falls to about 0.14 eV.", "The gap of these bands, 1.46 eV, is well under HSE06's, 3.17, but HSE06 can overstate the gaps of such compounds, so either may be the nearer.", "The magnetic cell is twice as large as the crystal's primitive cell. That folds the bands, so the next band can be the same one, brought from another wavevector.", "The remaining notes are on the crystal's structure and ground state.", "The crystal has moments on Cu, which has no U, and in our tests on such compounds the gap in r²SCAN+U was typically a third of HSE06's."], "on_the_method": {"known_error": "We have no test on magnets or on bands as narrow as its electrons' and holes', whose masses depend strongly on the functional and the U, and whose real carriers often hop as small polarons."}}, "run_times": {"this_property": ["r²SCAN+U single point with band energies, 5 runs (26 atoms, 160 k-points, spin-polarised): from 32 s (bands at 1 k-point) to 1.8 min (bands at 320 k-points) on 16 vCPUs (AMD EPYC), summing to 6.4 min.", "BoltzTraP2, band interpolation and Boltzmann transport (26 atoms, 10 bands, 363 irreducible k-points): 6 s on 4 vCPUs (AMD EPYC).", "Together these used 1.7 vCPU-hours."]}}